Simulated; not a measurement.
{"formula": "EuZn11", "space_group": "I4_1/amd", "property": "magnetic ground state among collinear orders", "method": {"name": "r²SCAN", "program": "dft", "known_error": "On compounds whose moments are Eu's in our tests, it told rightly whether a magnet has a net moment or is an antiferromagnet in 40 of 65, gave a net moment to 25 of the 51 antiferromagnets, and gave moments to all 6 that have no magnetic order. Its competing phases and elements may have used any of our builds. Put on one zero, their energies agreed within 0.13 meV per atom in nine of ten, but about one magnetic run in fifty ended in another state."}, "notes": ["The moments are spins alone, and a site's is that within a sphere whose radius is about 0.4 of its atom's shortest bond.", "r²SCAN puts Eu's filled 4f levels too high, which narrows the gap of a compound of divalent Eu or closes it, and its volume can be 5% too small.", "r²SCAN can choose the wrong magnetic order in a metal."], "caution": "Some of these results are doubtful; see the notes after them.", "values": {"magnetic_order": "antiferromagnetic", "kind_of_order_is_decided_in_this_method": false, "net_moment_μB_per_formula_unit": 0.0, "site_moments_μB": {"Eu": [6.81, -6.81]}, "list_of_orders": [{"order": "the ground state's order (spins opposed in all of the Eu–Eu pairs at 5.53 Å)", "energy_meV_per_magnetic_atom": -1.9}, {"order": "spins opposed in 1/4 of the Eu–Eu pairs at 5.53 Å", "energy_meV_per_magnetic_atom": -0.5}, {"order": "parallel spins", "energy_meV_per_magnetic_atom": 0}, {"order": "spins opposed in 3/4 of the Eu–Eu pairs at 5.53 Å", "energy_meV_per_magnetic_atom": 0.6}]}, "structure": {"origin_choice": 2, "cell": {"a": 10.522, "c": 6.765}, "sites": [["Eu", "4a", 0, 0.75, 0.125], ["Zn", "4b", 0, 0.25, 0.375], ["Zn", "8d", 0, 0, 0.5], ["Zn", "32i", 0.1222, 0.0436, 0.1796]], "relaxed_in": "r²SCAN", "starting_structure": "a calculated one from the Materials Project"}, "ground_state": {"method": "r²SCAN", "program": "dft", "energy_above_hull_meV_per_atom": 0}, "notes_on_the_results": {"notes": ["By their coarse meshes of k-points, the list's energies can be several meV off.", "The magnetic order is undecided, since the lowest states are too close to rank with confidence. One of them has a net moment of 7.0 μB per formula unit, and the values are for another. Spins are opposed in all of the Eu–Eu pairs at 5.53 Å and in none at 6.77 Å. The spins form alternating (110) layers, 3.7 Å apart.", "This is the lowest state found from five collinear starts. The list's distances and energies, per Eu, are from rougher runs with fewer k-points, on the structure relaxed from parallel spins. With the full k-points, and relaxed only where that promised a gain, this state lies 3.0 meV per Eu below parallel spins. Relaxing this order promised next to no gain, so its structure is the one to which the parallel start relaxed. The list leaves out further states, from +4.8 up."]}}